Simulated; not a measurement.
{"formula": "K2NaSb", "space_group": "P6_3/mmc", "property": "refractive index and optical absorption", "method": {"name": "r²SCAN+rVV10 by independent particles, moved to HSE06's gap, without excitons, local fields, phonons or spin–orbit coupling", "program": "dft", "known_error": "In our tests on 54 crystals with direct gaps over 1.2 eV, it missed the refractive index measured below the gap by 3% on average, while Abbe numbers were about a quarter too high, and absorption near the edge was often only half the measured."}, "notes": ["If p, d or f levels of Sb form a band edge, spin–orbit coupling mixes them, which can brighten a weak or forbidden transition, though not one that parity forbids, and can shrink the spread between polarisations.", "The onsets share the error of HSE06's gap. In our tests on 150 semiconductors to which it gave 1 to 4 eV, HSE06 missed the measured gap by 0.3 eV on average, and was up to about 1 eV too narrow in ionic ones.", "The remaining notes are on the crystal's structure and ground state.", "Without spin–orbit coupling, a narrow gap in r²SCAN+rVV10 of a compound of Sb, Te, Hg or Tl can be too wide as well as too narrow.", "With spin–orbit coupling a gap in r²SCAN+rVV10 is usually too narrow, so it needn't be nearer the real one than the gap without."], "caution": "Some of these results are doubtful; see the notes after them.", "structure": {"cell": {"a": 5.585, "c": 10.905}, "sites": [["K", "4f", "1/3", "2/3", 0.5856], ["Na", "2b", 0, 0, 0.25], ["Sb", "2c", "1/3", "2/3", 0.25]], "relaxed_in": "r²SCAN+rVV10", "starting_structure": "a calculated one, made by putting other elements into a structure from the Materials Project or the Crystallography Open Database and relaxing it with the learned potential PET-OMat"}, "values": {"refractive_index_at_long_wavelengths": 2.53, "electronic_permittivity": 6.42, "refractive_index_at_589_nm": 3.37, "refractive_index_at_589_nm_by_polarisation": {"across c": 3.38, "along c": 3.36}, "birefringence_at_long_wavelengths": 0.052, "birefringence_at_589_nm": 0.021, "abbe_number": null, "onset_of_direct_absorption_at_1_per_μm_eV": 1.17, "onset_above_band_gap_eV": 0.18, "onset_of_direct_absorption_at_10_per_μm_eV": 2.08, "direct_absorption_at_589_nm_per_μm": 12, "efficiency_of_an_ideal_solar_cell_0.5_μm_thick_by_direct_absorption_percent": 26.4}, "ground_state": {"method": "r²SCAN+rVV10", "program": "dft", "energy_above_hull_meV_per_atom": 0, "magnetic_order": "none"}, "notes_on_the_results": {"notes": ["Every transition is moved up by 0.14 eV, which makes the least direct gap 1.00 eV, as in HSE06. That is also its band gap.", "The transition across r²SCAN+rVV10's least direct gap, at Γ, is forbidden or nearly so: its Kane energy 2|p|²/m is under 0.01 eV. The first transition at that point whose mean Kane energy is 1 eV or more lies 0.13 eV higher.", "Some polarisation reaches 1 per μm at 1.15 eV, and at 1.41 eV all of them do, a spread of 0.25 eV. By axis, it is first reached at 1.15 eV across c and 1.41 eV along c.", "Up to 8 eV, the mean ε₂, smoothed by 0.1 eV, has peaks of 9.8 at 2.5 eV and 10 at 3.7 eV.", "Light of 589 nm lies above the direct gap, so the index there is the real part of a complex one, which we haven't tested and which can change fast with the wavelength. The mean index doesn't rise from 656 nm to 486, where it is 3.02 and 2.88, so it has no Abbe number.", "Sunlight (AM1.5G) offers 48.4 mA/cm² above the band gap of 1.00 eV, of which a film 500 nm thick on a mirror, with no reflection at its front, absorbs 40.7. With only the radiative loss of a perfect absorber with that gap, a film's efficiency would be 26.4%.", "Spin–orbit coupling, which is left out, narrows the least direct gap by 0.18 eV, and may move the onsets by as much."]}, "run_times": {"this_property": ["HSE06 single point with band energies (8 atoms, 75 k-points, bands at 6 k-points): 19 s on 16 vCPUs (AMD EPYC).", "r²SCAN+rVV10 single point with independent-particle optics (8 atoms, 196 k-points, 93 bands, k·p interpolation between the k-points): 32 s on 4 vCPUs (AMD EPYC).", "r²SCAN+rVV10 single point with independent-particle optics (8 atoms, 196 k-points, 1 k-point for the optics, 15 empty bands): 15 s on 4 vCPUs (AMD EPYC).", "Together these used 8.2 vCPU-minutes."]}}